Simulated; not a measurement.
{"formula": "ScNiCu4", "space_group": "F-43m", "property": "orbital make-up of the electronic states", "method": {"name": "r²SCAN, with Löwdin's projections of the states", "program": "our DFT code", "known_error": "In our tests on 61 crystals, our DFT code and VASP agreed within 0.05 eV on a centre and 1 point on a share nine times in ten, but another choice of orbitals often changes a share by 10 to 60% of itself, and typically moves a centre by 0.1 eV, or by 0.3 for an early metal's d and 0.7 for a metal's p."}, "notes": ["Our DFT code projects the states on free atoms' orbitals, made orthogonal by Löwdin's method, and our own script averages over energy, so counts and shares are approximate.", "A shell's centre is the mean energy of the middle 80% of its filled states, over all its element's atoms, and its marks are the means around their 10% and 90% points. Its count includes its share of the bonds, so a formally empty shell has one too.", "Energies are from the Fermi level, and states are counted down to −12 eV, or −17 for Sc 3d. A shell may have gaps between its marks, so its centre is a mean and needn't be a level. Weight in a distant band can pull a mark far out, and the centre too.", "Densities of states are of both spins, and are converged to about 5%, except beside narrow peaks and in dips. Those at the Fermi level are averaged over about 0.1 eV, so beside a steep edge they take in its tail.", "The rest of the states lies in shells that aren't named, such as most elements' outer s, or in no orbital, as between the atoms. Most metals' empty p shells aren't projected on, so their neighbours' counts and shares take in part of that weight.", "The d shell of Sc is wide enough to take in part of the neighbours' states, so its weight in the filled states and at the Fermi level can be too high."], "values": {"filled_shells": {"Sc 3d": {"electrons_per_atom": 2.0, "centre_eV": -2.35, "lower_mark_eV": -5.1, "upper_mark_eV": -0.2}, "Ni 3d": {"electrons_per_atom": 9.0, "centre_eV": -1.13, "lower_mark_eV": -2.6, "upper_mark_eV": -0.6}, "Cu 3d": {"electrons_per_atom": 9.7, "centre_eV": -3.35, "lower_mark_eV": -4.7, "upper_mark_eV": -2.0}}, "states_at_the_fermi_level_per_eV_per_atom": 0.77, "mean_states_per_eV_per_atom_in_ranges_from_the_fermi_level": {"−1.5 to 0 eV": 1.26, "−0.3 to 0 eV": 0.61, "0 to 0.3 eV": 0.66, "0 to 1.5 eV": 0.33}, "shares_at_the_fermi_level_percent": {"Sc 3d": 31, "Cu 3d": 19, "Ni 3d": 11, "the rest": 39}, "states_at_the_fermi_level_per_eV_per_atom_of_its_element": {"Sc 3d": 1.43, "Ni 3d": 0.52, "Cu 3d": 0.21}}, "structure": {"cell": {"a": 6.765}, "sites": [["Sc", "4a", 0, 0, 0], ["Ni", "4c", 0.25, 0.25, 0.25], ["Cu", "16e", 0.6243, 0.6243, 0.6243]], "relaxed_in": "r²SCAN", "starting_structure": "a calculated one from the Alexandria database"}, "ground_state": {"method": "r²SCAN", "program": "our DFT code", "energy_above_hull_meV_per_atom": 61, "magnetic_order": "none"}, "notes_on_the_results": {"notes": ["Within 1.5 eV of the Fermi level the density of states, per eV and atom and averaged over about 0.1 eV, is highest (3.88) at −1.05 eV. It stays above half of that from −1.23 to −0.93 eV. Within 1.5 eV of the Fermi level it is lowest (0.009) at +1.40 eV."]}, "run_times": {"this_property": ["Our DFT code, r²SCAN single point with density of states (6 atoms, 9×9×9 k-mesh, 17×17×17 k-mesh for the density of states): 44 s on 4 vCPUs (Intel Xeon)."]}}